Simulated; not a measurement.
{"property": "core-level binding energies and their shifts (XPS)", "surface": "bare cubic TaN(100), distorted", "species": "Hf(NMe2)4 (tetrakis(dimethylamido)hafnium), adsorbed whole. Its Hf is bonded to 1 N of the surface; 3 of its N are each bonded to 1 Ta of the surface.", "structure_from": "r²SCAN+rVV10 in our DFT code relaxed it, after a search with a learned potential. It's the lowest structure found in which the adsorbate stays whole, and its reactions, which may lead lower, weren't searched for. In that functional it lies at -4.03 eV from the clean slab and the free adsorbate.", "series": ["Core levels after adsorption of compounds of Hf on bare cubic TaN(100), distorted, changing the ligands", "Core levels after adsorption of the compounds M(NMe2)4 on bare cubic TaN(100), distorted, changing the central atom M", "Core levels after adsorption of Hf(NMe2)4 on the bare (100) faces of cubic nitrides and carbides, changing the compound"], "slab": "The slab was cut from the bulk crystal, with 3 atomic layers. The lowest is held at the bulk's places. The best arrangements from annealing with the learned potential PET-MAD-S were at most 0.01 eV lower in DFT. Here its cell has 48 Ta, 52 N, Hf, 8 C and 24 H in all, on 1.54 nm², which makes 0.65 of the added species per nm². Real cubic TaN has vacancies. This perfect, thin slab distorts, which lifts one top N in four and lowers the energy by about 0.17 eV for each top Ta. That pattern is this cell's, not a measured one, and an adsorbate can change it. The clean face is metastable, as a rearranged form of a slab of 64 atoms lies about 0.9 eV lower in r²SCAN+rVV10.", "definition": "A binding energy is the energy that takes one electron out of that atom's core shell, with the other electrons relaxed and the nuclei held, as in the main line of an X-ray photoelectron spectrum (XPS). It counts from the Fermi level. For a shift from a gas, the clean face's work function is added. A shift is this line less the other, so that a positive one is a higher binding energy. Its initial-state part is the change in the depth of the shell's Kohn–Sham level without a hole, and its final-state part is the rest, which is negative where the hole is better screened. Satellites, multiplets and vibrations are left out.", "method": "Plane-wave PAW DFT in VASP 6.6.1, in r²SCAN, RPBE and PBEsol, all on that one structure, with a cutoff of 450 eV, real-space projectors, Gaussian smearing of 0.15 eV, a Γ-centred 3×3 mesh, and the Coulomb kernel cut off across the vacuum. The PAW files are Ta_pv, N_GW, Hf_sv_GW, C and H. Each energy is the difference of two self-consistent total energies, with and without the hole (ΔSCF). The hole is spherical and has no spin, and the rest of the core is frozen. The runs have no spin. The electron goes to the Fermi level. Our own classical correction, for a charge and its mirror image with the calculated dipole, takes out the repulsion of the hole's periodic images. Charges are Bader's, from critic2, and count the hole's own. They're only a rough guide to a shift, since a hole makes its atom's basin swell, and the border between two atoms of one element moves easily. So a species' gain of Bader electrons overstates what the hole draws from the slab, most of all where its atom is bonded to the surface. A bond here is a distance within about 0.4 Å of the sum of two covalent radii.", "scale": "The calculation gives only differences, so each functional is made to match one measured line of each element, which no shift depends on: Hf 4f7/2 at 14.2 eV from the Fermi level in hafnium (as given by the X-Ray Data Booklet); N 1s at 405.52 eV in NH3 gas (as given by Jana and Herbert, 2023); C 1s at 290.84 eV in CH4 gas (as given by Wang and Chong, 2025); Ta 4f7/2 at 21.6 eV from the Fermi level in tantalum (as given by the X-Ray Data Booklet).", "known_errors": "Our lab check was on faces of metals, clean and with atoms or small molecules. r²SCAN missed 19 measured shifts of the substrate's own top atoms by 0.07 eV on average, or 20% of their mean size (RPBE by 0.06 eV and PBEsol by 0.06 eV), and by 0.1 at most, and had the right sign in 15 of the 15 of 0.2 eV or more. It missed 34 binding energies by 0.20 eV on average, or 0.05% (RPBE by 0.26 eV and PBEsol by 0.27 eV), and by 0.7 at most. In a change of those from one species or surface to another it missed by 0.29 eV, or 23% of the changes' mean size. That met our own marks. It had no case like this one, with such a species on this sort of substrate, so these values' errors may be larger. A transition metal's own line in a compound is less sure: r²SCAN missed 6 measured shifts of Ti, Cr, Fe and Co between gases by 0.45 eV on average, or 18% (HSE06 by 0.30 eV). The scale of Hf and Ta is set in a metallic crystal, and carries over to other materials less well. On such scales r²SCAN's binding energies of gases were off from measurements by -0.1 to +0.1 eV for Sn, -1.2 to -0.3 eV for Ti, -1.1 to -0.3 eV for Cr, +0.3 to +0.4 eV for Fe and +0.2 to +0.9 eV for Co (at most 0.3%), and no other element was tested. A distance between such a line and another element's has that error too, and shifts between like compounds should be surer. On the molecules by which we chose the PAW files, r²SCAN's shifts differed on average from those of all-electron PySCF, whose whole core relaxes, by 0.04 eV for Hf (2%; 3 molecules; 0.25 eV in the final-state part alone), 0.04 eV for N (1%; 8 molecules; 0.02 eV in the final-state part alone), 0.05 eV for C (1%; 10 molecules; 0.03 eV in the final-state part alone) and 0.19 eV for Ta (6%; 3 molecules; 0.07 eV in the final-state part alone). In tests on Al, Cu or Ru, a line moved by 0.02 eV on average and 0.07 at most with the holes twice as far apart, at the same coverage (6 holes, in PBEsol); by 0.01 eV on average and 0.02 at most with a finer k-mesh (6 holes, in PBEsol); by 0.04 eV on average and 0.14 at most with a cutoff of 600 eV and exact projectors (6 holes, in r²SCAN). At the top of a tall species the holes' distance moved one by 0.11 eV. No thicker slab of a metal was tested. No shift of a surface species from a free molecule was checked against measurements, and such a one also has the error of the face's vacuum level. The lines are for this coverage, and include the field of the species in the other cells. In three PBEsol tests outside metals, a quarter of the coverage moved a line by 0.14 to 0.37 eV, or 14 to 27% of the species' change to the vacuum level. A line also depends on its structure: bonds 0.02 Å shorter moved one molecule's Hf 4f by 0.22 eV.", "substrate": {"about": "Its own lines are of a hole in a supercell of 128 atoms of the bulk crystal, at the slab's calculated lattice. The scales' crystals have lattices of their own, so even a pure metal's line can differ a little from the one that sets its scale.", "doubt": "Ta's levels in the clean slab's middle lie 0.8 eV higher than the bulk's, from the Fermi level in r²SCAN. So the slab is probably too thin, or too distorted, and its lines and shifts may be off by as much.", "binding_energy_eV": {"Ta 4f7/2": {"r²SCAN": 24.02, "RPBE": 23.92, "PBEsol": 23.89}, "N 1s": {"r²SCAN": 398.42, "RPBE": 398.45, "PBEsol": 398.64}}, "clean_face's_work_function_eV": {"r²SCAN": 3.28, "RPBE": 3.18, "PBEsol": 3.49}, "work_function_with_the_species_in_r²SCAN_eV": 2.42}, "lines": [{"line": "Hf 4f7/2", "atom": "Hf1", "which_is": "Hf in Hf(NMe2)4, bonded to 4 N, and to N of the surface", "atoms_like_it_with_itself": 1, "bond_lengths_ang": {"N": [2.06, 2.12, 2.28, 2.29], "surface N": [2.06]}, "height_over_the_clean_face's_outermost_heavy_atom_ang": 2.1, "binding_energy_eV": {"r²SCAN": 15.93, "RPBE": 15.77, "PBEsol": 15.63}, "shifts": [{"from": "free Hf(NMe2)4's Hf bonded to 4 N", "eV": {"r²SCAN": -0.99, "RPBE": -1.06, "PBEsol": -0.8}, "initial-state_part_in_r²SCAN_eV": 1.67, "final-state_part_in_r²SCAN_eV": -2.66}], "in_r²SCAN": {"bader_charge_without_and_with_the_hole_e": [2.3, 2.06], "species'_gain_of_bader_electrons_with_the_hole": 1.06, "correction_for_the_hole's_images_already_included_eV": 0.0}}, {"line": "N 1s", "atom": "N2", "which_is": "N in Hf(NMe2)4, bonded to 2 C and Hf, and to Ta of the surface", "atoms_like_it_with_itself": 2, "bond_lengths_ang": {"C": [1.47, 1.47], "Hf": [2.29], "surface Ta": [2.3]}, "height_over_the_clean_face's_outermost_heavy_atom_ang": 1.8, "doubt": "With a hole in every cell the work function is under 2 eV, so the species probably draws too many electrons. In one such test, putting the holes twice as far apart cut those by 30%, and the line by 0.11 eV.", "binding_energy_eV": {"r²SCAN": 399.24, "RPBE": 399.2, "PBEsol": 399.27}, "shifts": [{"from": "the substrate's own line", "eV": {"r²SCAN": 0.82, "RPBE": 0.75, "PBEsol": 0.63}, "initial-state_part_in_r²SCAN_eV": -0.48, "final-state_part_in_r²SCAN_eV": 1.3}, {"from": "free Hf(NMe2)4's N bonded to 2 C and Hf", "eV": {"r²SCAN": -0.44, "RPBE": -0.52, "PBEsol": -0.37}, "initial-state_part_in_r²SCAN_eV": 1.46, "final-state_part_in_r²SCAN_eV": -1.9}], "in_r²SCAN": {"bader_charge_without_and_with_the_hole_e": [-1.28, -1.21], "species'_gain_of_bader_electrons_with_the_hole": 0.53, "correction_for_the_hole's_images_already_included_eV": -0.02}}, {"line": "N 1s", "atom": "N3", "which_is": "N in Hf(NMe2)4, bonded to 2 C and Hf, and to Ta of the surface", "atoms_like_it_with_itself": 1, "bond_lengths_ang": {"C": [1.47, 1.47], "Hf": [2.12], "surface Ta": [2.35]}, "height_over_the_clean_face's_outermost_heavy_atom_ang": 1.7, "doubt": "With a hole in every cell the work function is under 2 eV, so the species probably draws too many electrons. In one such test, putting the holes twice as far apart cut those by 30%, and the line by 0.11 eV.", "binding_energy_eV": {"r²SCAN": 399.94, "RPBE": 399.88, "PBEsol": 399.95}, "shifts": [{"from": "the substrate's own line", "eV": {"r²SCAN": 1.52, "RPBE": 1.43, "PBEsol": 1.31}, "initial-state_part_in_r²SCAN_eV": 0.28, "final-state_part_in_r²SCAN_eV": 1.24}, {"from": "free Hf(NMe2)4's N bonded to 2 C and Hf", "eV": {"r²SCAN": 0.26, "RPBE": 0.15, "PBEsol": 0.31}, "initial-state_part_in_r²SCAN_eV": 2.22, "final-state_part_in_r²SCAN_eV": -1.96}], "in_r²SCAN": {"bader_charge_without_and_with_the_hole_e": [-1.31, -1.21], "species'_gain_of_bader_electrons_with_the_hole": 0.59, "correction_for_the_hole's_images_already_included_eV": -0.01}}, {"line": "C 1s", "atom": "C4", "which_is": "C in Hf(NMe2)4, bonded to 3 H and N", "atoms_like_it_with_itself": 8, "bond_lengths_ang": {"H": [1.09, 1.1, 1.1], "N": [1.44]}, "height_over_the_clean_face's_outermost_heavy_atom_ang": 4.9, "doubt": "With a hole in every cell the work function is under 2 eV, so the species probably draws too many electrons. In one such test, putting the holes twice as far apart cut those by 30%, and the line by 0.11 eV. The hole draws much of an electron from the slab, although it lies over 4 Å above the surface. That state may be weak in a spectrum, whose main line would then lie higher.", "binding_energy_eV": {"r²SCAN": 287.2, "RPBE": 286.98, "PBEsol": 286.98}, "shifts": [{"from": "free Hf(NMe2)4's C bonded to 3 H and N (the mean of 8 such atoms, at 290.92 eV in r²SCAN, which lie from 290.85 to 290.98)", "eV": {"r²SCAN": -0.44, "RPBE": -0.68, "PBEsol": -0.42}, "initial-state_part_in_r²SCAN_eV": 0.92, "final-state_part_in_r²SCAN_eV": -1.36}], "in_r²SCAN": {"bader_charge_without_and_with_the_hole_e": [0.46, -0.78], "species'_gain_of_bader_electrons_with_the_hole": 0.79, "range_of_the_like_atoms'_initial-state_shifts_from_this_one_eV": [-0.04, 0.41], "correction_for_the_hole's_images_already_included_eV": -0.02}}, {"line": "N 1s", "atom": "N5", "which_is": "N in Hf(NMe2)4, bonded to 2 C and Hf", "atoms_like_it_with_itself": 1, "bond_lengths_ang": {"C": [1.44, 1.45], "Hf": [2.06]}, "height_over_the_clean_face's_outermost_heavy_atom_ang": 4.1, "doubt": "With a hole in every cell the work function is under 2 eV, so the species probably draws too many electrons. In one such test, putting the holes twice as far apart cut those by 30%, and the line by 0.11 eV. The hole draws much of an electron from the slab, although it lies over 4 Å above the surface. That state may be weak in a spectrum, whose main line would then lie higher.", "binding_energy_eV": {"r²SCAN": 399.19, "RPBE": 399.14, "PBEsol": 399.18}, "shifts": [{"from": "the substrate's own line", "eV": {"r²SCAN": 0.77, "RPBE": 0.69, "PBEsol": 0.55}, "initial-state_part_in_r²SCAN_eV": -0.93, "final-state_part_in_r²SCAN_eV": 1.7}, {"from": "free Hf(NMe2)4's N bonded to 2 C and Hf", "eV": {"r²SCAN": -0.49, "RPBE": -0.58, "PBEsol": -0.46}, "initial-state_part_in_r²SCAN_eV": 1.02, "final-state_part_in_r²SCAN_eV": -1.51}], "in_r²SCAN": {"bader_charge_without_and_with_the_hole_e": [-1.27, -1.2], "species'_gain_of_bader_electrons_with_the_hole": 0.66, "correction_for_the_hole's_images_already_included_eV": -0.11}}, {"line": "Ta 4f7/2", "atom": "Ta6", "which_is": "surface Ta bonded to 5 N, and to N of the species", "atoms_like_it_with_itself": 3, "bond_lengths_ang": {"N": [2.21, 2.22, 2.26, 2.29, 2.29], "species N": [2.3]}, "height_over_the_clean_face's_outermost_heavy_atom_ang": -0.5, "binding_energy_eV": {"r²SCAN": 23.92, "RPBE": 23.77, "PBEsol": 23.74}, "shifts": [{"from": "the substrate's own line", "eV": {"r²SCAN": -0.1, "RPBE": -0.14, "PBEsol": -0.16}, "initial-state_part_in_r²SCAN_eV": -0.18, "final-state_part_in_r²SCAN_eV": 0.08}], "in_r²SCAN": {"bader_charge_without_and_with_the_hole_e": [1.87, 1.35], "range_of_the_like_atoms'_initial-state_shifts_from_this_one_eV": [-0.18, 0.06], "correction_for_the_hole's_images_already_included_eV": 0.0}}, {"line": "N 1s", "atom": "N7", "which_is": "surface N bonded to 4 Ta, and to Hf of the species", "atoms_like_it_with_itself": 1, "bond_lengths_ang": {"Ta": [2.11, 2.21, 2.22, 2.44], "species Hf": [2.06]}, "height_over_the_clean_face's_outermost_heavy_atom_ang": 0.2, "binding_energy_eV": {"r²SCAN": 397.75, "RPBE": 397.79, "PBEsol": 397.96}, "shifts": [{"from": "the substrate's own line", "eV": {"r²SCAN": -0.67, "RPBE": -0.66, "PBEsol": -0.68}, "initial-state_part_in_r²SCAN_eV": -0.78, "final-state_part_in_r²SCAN_eV": 0.11}], "in_r²SCAN": {"bader_charge_without_and_with_the_hole_e": [-1.66, -1.4], "correction_for_the_hole's_images_already_included_eV": 0.0}}], "agreement_of_the_functionals": {"shifts_whose_sign_they_agree_on": 10, "shifts_whose_sign_they_disagree_on": 0, "their_mean_span": "0.16 eV, or 25% of the shifts' mean size"}, "clean_face's_top_atoms'_binding_energies_in_r²SCAN_eV": ["N bonded to 5 Ta, 0.0 Å deep: 397.65", "Ta bonded to 5 N, 0.7 Å deep: 23.85", "N bonded to 5 Ta, 0.6 Å deep: 397.33"], "structure": {"about": "In Å, with z along the outward normal. The atoms with lines are numbered, and the rest of the species and the slab's nearest atoms follow.", "cell_ang": [[12.409, 0.0, 0.0], [0.0, 12.409, 0.0], [0.0, 0.0, 21.0]], "atoms": ["Hf1 0.00 0.00 0.00", "N2 -1.12 -1.97 -0.37", "N3 -1.45 1.50 -0.41", "C4 1.22 -1.27 2.74", "N5 0.36 -0.38 2.00", "Ta6 -1.07 -1.88 -2.67", "N7 0.50 -0.52 -1.93", "C -0.25 -2.97 0.25", "C -2.45 -2.21 0.21", "H -0.33 -2.94 1.34", "H -0.50 -3.99 -0.08", "H 0.80 -2.82 -0.03", "H -2.72 -3.26 0.11", "H -3.22 -1.63 -0.30", "H -2.47 -1.95 1.28", "C -0.41 0.45 2.90", "H 0.63 -1.93 3.40", "H 1.80 -1.91 2.08", "H 1.92 -0.72 3.39", "H -1.05 1.15 2.36", "H 0.24 1.07 3.55", "H -1.06 -0.14 3.56", "C 2.98 0.10 0.20", "N 2.00 1.04 -0.36", "C 2.30 2.33 0.28", "H 2.77 -0.93 -0.13", "H 2.96 0.12 1.29", "H 4.00 0.32 -0.14", "H 1.73 3.14 -0.18", "H 2.07 2.31 1.36", "H 3.36 2.58 0.17", "C -1.15 2.87 0.06", "C -2.81 1.20 0.05", "H -0.14 3.17 -0.19", "H -1.86 3.57 -0.40", "H -1.29 2.95 1.15", "H -3.13 0.22 -0.26", "H -2.89 1.27 1.15", "H -3.51 1.95 -0.36", "Ta 1.85 -1.85 -2.84", "Ta 1.85 1.10 -2.65", "N 0.44 -3.50 -2.54", "N -2.77 -0.38 -2.64", "N -1.20 -1.75 -4.95", "N -2.71 -3.48 -2.74", "Ta -1.10 1.15 -2.70", "N 0.44 -9.63 -2.52", "N -2.72 2.75 -2.78", "N 3.50 -0.39 -2.68", "Ta -1.05 -8.03 -2.84", "Ta -4.41 1.08 -2.82", "Ta -4.41 -1.82 -2.81", "Ta 0.45 -0.36 -4.77", "N -8.90 2.73 -2.73", "Ta 1.82 -8.00 -2.81", "Ta 0.24 -3.46 -4.84", "Ta -1.04 -5.13 -2.83", "Ta -7.24 1.11 -2.83", "Ta -2.52 -3.46 -4.87", "N -5.79 2.74 -2.48", "Ta -2.87 -0.37 -4.89", "N -2.74 -6.57 -2.62", "N 0.38 -6.58 -2.08"]}, "run_times": ["the ground state of a slab in VASP, in PBEsol and then RPBE and then r²SCAN (133 atoms): 6,362 s on 16 vCPUs (Intel Xeon).", "a core hole of a slab in VASP, in PBEsol and then RPBE and then r²SCAN, 7 runs (133 atoms): 3,180 to 4,979 s each on 16 vCPUs (Intel Xeon)."]}